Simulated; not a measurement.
{"step": "ZrCpCl2* → ZrCl2* + (Cp)*", "abbreviations": {"Cp": "cyclopentadienyl, C5H5"}, "face": "D0₂₃-ZrAl₃(110)", "about": "Part of a network of reactions for the thermal atomic layer deposition of ZrAl3 on itself. The slab was cut from the crystal at rev-vdW-DF2's lattice (a = 4.007, c = 17.296 Å), and is 8.6 Å thick, with its lowest 57% of atoms held and Al outermost. In rev-vdW-DF2 it had the lowest surface energy of 26 endings of 5 low-index faces that aren't polar, each in its smallest cell, at chemical potentials midway between those of the film's equilibria with its two neighbouring solids. In rev-vdW-DF2's tests of this slab with Cl, CO and an adatom, a finer k-mesh than the energies' moved an energy of adsorption by up to 0.03 eV (1.9%), a wider cell (where the site was the same) by 0.01 eV (0.7%), and more held layers by 0.05 eV (3.6%), where the percentages are of those energies' mean size. The film is taken to be this form of the crystal, though it may grow in another, or be amorphous.", "method": "Plane-wave PAW DFT in our DFT code. rev-vdW-DF2 made the structures and vibrations, from starts that learned potentials proposed, and r²SCAN+rVV10, optB88-vdW and RPBE are single points on those structures. optB88-vdW is close kin to rev-vdW-DF2, so their agreement shows little, and RPBE has no dispersion, so it binds large fragments too weakly. A star marks what is adsorbed. Each fragment is alone in its cell on a clean face, where a film that grows is crowded and rough. Energies are electronic, with no zero-point energy unless they say so. The slab is Al66Zr18, with its lowest 48 atoms held, in a cell of 1.47 nm² by 27.5 Å, with a dipole correction. Its k-mesh is 2×2 shifted for structures and 3×3 shifted for energies, which are extrapolated from a Gaussian smearing of 0.2 eV. Each energy had a search for lower electronic states. rev-vdW-DF2's also tested for a magnet, and the other methods have spin only where it found one. Wavenumbers are with the slab held still, so by the reduced mass the stretch of a bond to one of its atoms is too low, by up to about half where that atom is much the lighter. Reactants and products are each at their lowest found, and apart, from runs that aren't among those timed here. Atoms count as bonded within 1.22 times the sum of their covalent radii plus 0.1 Å, and hollows of different stacking aren't told apart.", "search": "The learned potential PET-MAD began 32 scans, and refined the lowest, which it also tried at 24 other places. Another learned potential climbed from 32 copies of the lowest tops. DFT tried 2 of the lowest paths, and a lower one may exist. Moves between sites and conformers are taken to be faster than the step. One calculator jumped between all these structures, which is the likely cause of any warning on its trajectory's energy.", "known_errors": ["Against 15 barriers of small molecules on Ru, Rh, Ir and NiAl, derived from measurements (three are those of functionals that match molecular beams, one of them RPBE), the mean absolute error was 0.41 eV (46% of the mean size) in rev-vdW-DF2, 0.50 (55%) in r²SCAN+rVV10, 0.35 (39%) in optB88-vdW and 0.16 (18%) in RPBE. On average rev-vdW-DF2 put the 7 from the gas 0.56 eV (77%) too low, the 5 splittings on the surface 0.29 eV (31%) too low and the 3 recombinations 0.28 eV (22%) too high. In rev-vdW-DF2, 29 differences between them of over 0.2 eV (0.87 on average) were 58% off, and 86% had the right sign. So rev-vdW-DF2 missed our pass mark (0.2 eV and 25%, with differences under 50% off and 85% right in sign). RPBE met it. Trends between faces are barely tested. No measured case had a halogen, a precursor or a large ligand, or was on Mo or a silicide.", "In all 26 whole reactions that were checked against tabulated enthalpies (of metal halides, carbonyls and RuO₄), all four methods put the way from the gaseous precursor to the film too far uphill, by a mean 1.6 to 1.9 eV a molecule (47% to 57% of the mean size). Their spread doesn't show this error, and how it's shared among the steps is unknown.", "A random 162 steps were searched again on PET-MAD alone, about three times as hard and from another seed. In rev-vdW-DF2 its top was over 0.1 eV lower (about 14% of a typical barrier) in 24, and that much higher in 11. Only 10 of the lower ones were converged saddles that lead to the products, and those were at most 0.5 eV lower.", "As a test of the program alone, VASP made r²SCAN+rVV10 single points on the same structures for 1099 steps of smaller fragments without spin. Its barriers differed from our DFT code's by a mean 0.004 eV (0.6% of their mean size), and by at most 0.03."], "outcome": "On the lowest proposed path DFT couldn't converge this step's saddle, so the barrier is only an estimate, which may be too high or too low. The top is no stationary point: DFT relaxed it with its reacting coordinates held where PET-MAD's path was highest, and with springs on any other bond within the adsorbate that was about to part. ", "reaction_energy_eV": {"rev-vdW-DF2": 0.83, "r²SCAN+rVV10": 0.9, "optB88-vdW": 0.8, "RPBE": 0.63, "range": "0.27 eV, 34% of their mean size (0.10 eV without RPBE)", "signs": "agree"}, "in_rev-vdW-DF2": {"apart": {"ZrCpCl2*": "Zr to 5 Al; Cl to 1 Al (×2)", "ZrCl2*": "Zr to 5 Al; Cl to 1 Al", "(Cp)*": "C to 1 Al (×2)"}, "at_the_top": {"bonds_to_the_slab_Å": {"Zr1–Al(s)": [2.8, 2.87, 2.94, 2.94, 3.08], "C2–Al(s)": [2.26], "C10–Al(s)": [2.44], "Cl12–Al(s)": [2.55]}, "own_bonds_Å": {"C2–C4": 1.43, "C4–C6": 1.4, "C6–C8": 1.42, "C2–C10": 1.44, "C8–C10": 1.41, "Zr1–Cl12": 2.48, "Zr1–Cl13": 2.39}, "bader_charge_e": -0.74, "bader_charges_e": {"Zr1": 1.32, "C2": -0.37, "C4": -0.07, "C6": -0.06, "C8": -0.12, "C10": -0.21, "Cl12": -0.74, "Cl13": -0.64}, "work_function_eV": {"clean": 4.21, "with_it": 4.61}, "largest_move_of_a_slab_atom_Å": 0.35, "wavenumbers_cm-1": "70i 32 41 51 65 77 81 103 106 126 131 148 235 292 343 558 591 704 721 766 808 813 823 860 990 994 1045 1050 1108 1241 1312 1327 1402 1433 3079 3098 3113 3128 3145"}}, "run_times": ["a search for a fragment's poses with the learned potential PET-MAD (97 atoms): 526 s on 16 vCPUs (Intel Xeon).", "a search for a step's saddles with the learned potential PET-MAD (97 atoms): 2,262 s on 16 vCPUs (AMD EPYC).", "rev-vdW-DF2 search for a saddle and its ends in our DFT code, with the learned potential PET-MAD choosing the steps (97 atoms): 2,574 s on 16 vCPUs (AMD EPYC).", "rev-vdW-DF2 relaxation of a slab in our DFT code (84 atoms): 34 s on 16 vCPUs (Intel Xeon).", "rev-vdW-DF2 single point on a slab in our DFT code, with a search for lower electronic states, 3 runs (84 to 97 atoms): 20 to 356 s each on 16 vCPUs (AMD EPYC, Intel Xeon).", "r²SCAN+rVV10 single point on a slab in our DFT code, with a search for lower electronic states, 2 runs (84 to 97 atoms): 112 to 120 s each on 16 vCPUs (AMD EPYC).", "optB88-vdW single point on a slab in our DFT code, with a search for lower electronic states, 2 runs (84 to 97 atoms): 61 to 71 s each on 16 vCPUs (AMD EPYC).", "RPBE single point on a slab in our DFT code, with a search for lower electronic states, 2 runs (84 to 97 atoms): 30 to 74 s each on 16 vCPUs (AMD EPYC, Intel Xeon).", "searches for saddles and their ends with a learned potential, and not DFT (97 atoms): 45 s on one shared H100.", "rev-vdW-DF2 force constants of an adsorbate by finite differences in our DFT code, 3 runs (97 atoms): 389 to 765 s each on 16 vCPUs (AMD EPYC, Intel Xeon)."]}